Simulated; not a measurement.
{"formula": "La2Si2O7", "space_group": "C2/m", "property": "elastic stiffness", "method": {"name": "r²SCAN, from the stresses under strains of about 1% with the atoms relaxed, at 0 K", "program": "dft", "known_error": "In our tests of r²SCAN on semiconductors and insulators without moments, the bulk modulus was typically 6% from the measured one (167 crystals), and the shear modulus 4%, mostly too high (57)."}, "notes": ["The constants are the independent ones, in Voigt's notation, with x along a and y in the plane of a and b.", "The remaining notes are on the crystal's structure and ground state.", "The gap in r²SCAN is typically 20 to 30% too narrow, by our tests."], "caution": "The crystal's structure or ground state is in some doubt; see the notes after the results.", "structure": {"cell": {"a": 7.269, "b": 9.497, "c": 4.771, "beta": 100.81}, "sites": [["La", "4g", 0, 0.3029, 0], ["Si", "4i", 0.2116, 0, 0.4194], ["O", "2c", 0, 0, 0.5], ["O", "4i", 0.3647, 0, 0.7146], ["O", "8j", 0.2344, 0.1415, 0.2347]], "relaxed_in": "r²SCAN", "starting_structure": "a calculated one from the Alexandria database"}, "values": {"bulk_modulus_GPa": null, "shear_modulus_GPa": null, "young_modulus_GPa": null, "poisson_ratio": null, "elastically_stable": false, "elastic_constants_GPa": {"C11": 267, "C12": 84.1, "C13": 93.0, "C22": 157, "C23": 98.4, "C33": 145, "C44": 43.3, "C55": 64.9, "C66": 16.5, "C15": -16.7, "C25": 38.9, "C35": 10.6, "C46": 43.7}, "density_g_per_cm3": 4.58}, "measured": ["Measured on La2Si2O7 (type G (pseudo-orthorhombic, P21/n), P21/c): density 4.61 g/cm³ (powder, 293 K, pycnometer)."], "ground_state": {"method": "r²SCAN", "program": "dft", "energy_above_hull_meV_per_atom": 62, "magnetic_order": "none"}, "notes_on_the_results": {"notes": ["The crystal is mechanically unstable, and has no moduli: a strain in the proportions ε₄ = −0.7, ε₆ = 1 lowers its energy.", "The remaining notes are on the crystal's structure and ground state.", "The crystal lies 62 meV per atom above another structure of this formula, in space group P4_1."]}, "run_times": {"this_property": ["r²SCAN relaxation in a fixed cell for the elastic constants, 9 runs (11 atoms, 120 k-points): from 8 s (4 steps) to 18 s (6 steps) on 16 vCPUs (AMD EPYC), summing to 1.9 min."]}}